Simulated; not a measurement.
{"formula": "PuO2(SO4)", "space_group": "P2_1/c", "property": "Bader charges", "method": {"name": "r²SCAN+U (U = 1 eV on Pu), with Bader's analysis of the density", "program": "our DFT code", "known_error": "In our tests on over 100 crystals, our DFT code's and VASP's mean charges of an element differed by 0.01 e in the median, and by about 0.3 e at most, in perchlorates, where our DFT code's match a calculation with all the electrons."}, "notes": ["Sites are numbered by element in the order of the structure's list, and are given only where an element's atoms differ by 0.05 e or more.", "A Bader charge is not an oxidation state: in a salt it's usually smaller, and in an alloy it also counts how the atoms share the space.", "Our own script averages the atoms' charges, and gives any maximum of the density on a bond between two like atoms of a non-metal or metalloid to those atoms.", "The values leave out spin–orbit coupling.", "The remaining notes are on the crystal's structure and ground state.", "r²SCAN+U can choose the wrong magnetic order, or give one to a crystal that really has none."], "caution": "The crystal's structure or ground state is in some doubt; see the notes after the results.", "values": {"mean_charges_e": {"Pu": 2.85, "S": 4.12, "O": -1.16}, "charges_of_unlike_sites_e": {"O1": -0.77, "O2": -1.37, "O3": -0.68, "O4": -1.39, "O5": -1.38, "O6": -1.38}, "mean_basin_volumes_Å3": {"Pu": 14.8, "S": 3.5, "O": 16.3}}, "structure": {"cell": {"a": 6.714, "b": 7.124, "c": 11.431, "beta": 106.39}, "sites": [["Pu", "4e", 0.1864, 0.208, 0.3286], ["S", "4e", 0.2747, 0.5527, 0.1086], ["O", "4e", 0.0683, 0.4678, 0.7268], ["O", "4e", 0.1254, 0.7021, 0.1145], ["O", "4e", 0.3045, 0.1214, 0.9311], ["O", "4e", 0.2183, 0.1244, 0.6586], ["O", "4e", 0.2674, -0.0238, 0.4794], ["O", "4e", 0.4851, 0.6088, 0.1792]], "relaxed_in": "r²SCAN+U (U = 1 eV on Pu)", "starting_structure": "a guess, made by putting other elements into another crystal's structure, and relaxing or resizing it with learned potentials"}, "ground_state": {"method": "r²SCAN+U", "program": "our DFT code", "energy_above_hull_meV_per_atom": 0, "magnetic_order": "ferromagnetic", "kind_of_order_is_decided_in_this_method": false}, "notes_on_the_results": {"notes": ["The basins leave out 12% of the cell, where the density is under 0.001 electrons per bohr³.", "The remaining notes are on the crystal's structure and ground state.", "The crystal's relaxation moved far from the starting structure.", "The ground state's moments on plutonium are the spins alone, without the orbital moments that spin–orbit coupling brings. The real moments on plutonium, and their order, may be quite different, or they may vanish.", "The magnetic order is undecided, since the lowest states are too close to rank with confidence.", "The gap depends on the order: in r²SCAN+U and on the same k-points, another state, with opposed spins and no net moment, has a gap that is 0.06 eV wider."]}, "run_times": {"this_property": ["Our DFT code, r²SCAN+U single point with Bader charges (32 atoms, 72 k-points, spin-polarised): 2.2 min on 16 vCPUs (Intel Xeon)."]}}